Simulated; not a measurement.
{"formula": "BaNi2Sc8O15", "space_group": "Cmc2_1", "property": "altermagnetism and spin splitting", "method": {"name": "r²SCAN+U (U = 2.4 eV on Ni)", "program": "dft", "known_error": "Its classing of a given order agreed with a second analysis for all 137 antiferromagnets in our tests, and r²SCAN overstated the largest splitting by 40% in the one metal that we set against photoemission (Yang et al., arXiv:2405.12575)."}, "notes": ["These values belong to the calculated collinear order, which may well not be the real one, and another order would have others.", "The remaining notes are on the crystal's structure and ground state.", "In our tests on oxides of divalent Mn or Ni, the gap in r²SCAN with a U was mostly too narrow, by up to 1.8 eV.", "r²SCAN+U can choose the wrong magnetic order, or give one to a crystal that really has none."], "caution": "The crystal's structure or ground state is in some doubt; see the notes after the results.", "structure": {"cell": {"a": 11.98, "b": 10.741, "c": 9.735}, "sites": [["Ba", "4a", 0, 0.2249, 0.0076], ["Ni", "8b", 0.2442, 0.088, 0.1008], ["Sc", "4a", 0, 0.0645, 0.353], ["Sc", "4a", 0, 0.4386, 0.6262], ["Sc", "8b", 0.13, 0.3319, 0.3429], ["Sc", "8b", 0.1322, 0.1632, 0.637], ["Sc", "8b", 0.2365, 0.4125, 0.8744], ["O", "4a", 0, 0.1003, 0.7518], ["O", "4a", 0, 0.2468, 0.4853], ["O", "4a", 0, 0.395, 0.2236], ["O", "8b", 0.1257, 0.4819, 0.4825], ["O", "8b", 0.1283, 0.015, 0.4917], ["O", "8b", 0.1277, 0.3383, 0.7278], ["O", "8b", 0.1294, 0.1583, 0.2456], ["O", "8b", 0.2457, 0.248, 0.4874], ["O", "8b", 0.247, 0.4318, 0.2384]], "relaxed_in": "r²SCAN+U (U = 2.4 eV on Ni)", "starting_structure": "a calculated one from the Materials Project"}, "values": {"is_altermagnet": true, "largest_spin_moment_within_a_sphere_μB": 1.68, "wave_type": "d", "mean_splitting_in_the_top_1_eV_of_filled_states_eV": 0.015, "mean_splitting_in_the_bottom_1_eV_of_empty_states_eV": 0.012, "largest_splitting_in_those_filled_states_eV": 0.112, "is_clearly_below_other_sorts_of_order": false, "best_other_order_less_best_altermagnet_meV_per_magnetic_atom": null}, "ground_state": {"method": "r²SCAN+U", "program": "dft", "energy_above_hull_meV_per_atom": 13, "magnetic_order": "antiferromagnetic", "kind_of_order_is_decided_in_this_method": false}, "notes_on_the_results": {"notes": ["In the calculated order, spins are opposed in all of the Ni–Ni pairs at 5.22 Å and in all at 5.37 Å. The real crystal's pattern can be another.", "It is an altermagnet, of d-wave type. No translation or inversion takes one spin's atoms to the other's, but a mirror does. So the two spins' bands are split, with a sign that changes across two surfaces through Γ. Of the orders that were searched, the best that isn't an altermagnet came out no higher than it. That compares the best order of each sort on the structure and k-points of the search's rougher runs, and so leaves out what each gains by relaxing. An order that alternates from cell to cell is no altermagnet. For each of the 5 distinct ways to double the cell, the one that is most like this order was also run, with no atom moved from this order's own relaxed structure. The lowest of those, which alternates across the (001) planes, lies within 0.5 meV per Ni of it, which is too close to rank.", "The splittings leave out spin–orbit coupling, and are between each band and the same band of the other spin at its k-point. A mean splitting is over a mesh of 251 k-points that is skewed to keep off the planes where symmetry allows no splitting. The largest splitting found in the top 1 eV of the filled states is 0.11 eV, between −0.92 and −0.81 eV from the valence top, at a point near k = (0.43, 0.48, 0.37). Bands are paired in order of energy, which understates a splitting where they cross. Here k is in the reciprocal axes of the conventional cell.", "The remaining notes are on the crystal's structure and ground state.", "The magnetic order is undecided, since the lowest states are too close to rank with confidence.", "The gap depends on the order: in r²SCAN+U and on the same k-points, another state, with a net moment of 2.0 μB per formula unit, has a gap that is 0.12 eV narrower."]}, "run_times": {"this_property": ["r²SCAN+U single point with band energies (52 atoms, 72 k-points, bands at 125 k-points, spin-polarised): 4.7 min on 16 vCPUs (AMD EPYC).", "r²SCAN+U single point, 6 runs (spin-polarised): from 40 s (52 atoms, 32 k-points) to 2.5 min (104 atoms, 16 k-points) on 16 vCPUs, summing to 9.4 min.", "Together these used 3.8 vCPU-hours."]}}